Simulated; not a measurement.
{"formula": "Ba4Co6F19", "space_group": "C2", "property": "orbital make-up of the electronic states", "method": {"name": "r²SCAN+U (U = 2.3 eV on Co), with Löwdin's projections of the states", "program": "our DFT code", "known_error": "In our tests on eleven compounds of Cr to Ni, VASP's U, which acts on other orbitals than our DFT code's, gave the d states 1 to 9 points more of the valence edge, in one made the lowest empty state another band's, and moved the d states' centre up by up to 0.4 eV and the anion's p down by up to 0.6 in the five where those were compared, while another choice of orbitals often changes a share by 10 to 60% of itself."}, "notes": ["Our DFT code projects the states on free atoms' orbitals, made orthogonal by Löwdin's method, and our own script averages over energy, so counts and shares are approximate.", "A shell's centre is the mean energy of the middle 80% of its filled states, over all its element's atoms, and its marks are the means around their 10% and 90% points. Its count includes its share of the bonds, so a formally empty shell has one too.", "What a shell has below the lowest energy that is counted, as in the 2s bands of N, O and F, is left out, so its count can be short.", "Energies are from the valence-band top, and states are counted down to −12 eV, or −17 for Ba 5p. A shell may have gaps between its marks, so its centre is a mean and needn't be a level. Weight in a distant band can pull a mark far out, and the centre too.", "The U lowers the filled states of the shell that it acts on and raises the empty ones, so these figures depend on its size.", "The shares of the highest filled and the lowest empty state are means over any states that are degenerate with them. Those within 0.3 eV can differ, since a flatter band nearby can outweigh that state.", "The rest of the states lies in shells that aren't named, such as most elements' outer s, or in no orbital, as between the atoms. Most metals' empty p shells aren't projected on, so their neighbours' counts and shares take in part of that weight.", "The empty d shell of Ba is projected on for the shares, and not for the counts.", "The d shell of Ba is wide enough to take in part of the neighbours' states, so its weight in the filled states can be too high.", "These states are calculated without spin–orbit coupling, which would split Ba 5p.", "The remaining notes are on the crystal's structure and ground state.", "In our tests on five chlorides and bromides, the gap in r²SCAN with a U was up to 1.5 eV too narrow. We have tested no fluoride, whose gap may be several eV too narrow.", "r²SCAN+U can choose the wrong magnetic order, or give one to a crystal that really has none.", "With a U, an order of the d orbitals can distort a crystal far more than it really does."], "caution": "The crystal's structure or ground state is in some doubt; see the notes after the results.", "values": {"filled_shells": {"Ba 5p": {"electrons_per_atom": 6.0, "centre_eV": -13.15, "lower_mark_eV": -13.3, "upper_mark_eV": -11.9}, "Co 3d": {"electrons_per_atom": 7.3, "centre_eV": -4.05, "lower_mark_eV": -7.6, "upper_mark_eV": -1.8}, "F 2p": {"electrons_per_atom": 5.7, "centre_eV": -6.27, "lower_mark_eV": -7.8, "upper_mark_eV": -4.8}}, "shares_within_0.3_eV_of_the_valence_band_top_percent": {"Co 3d": 90, "F 2p": 4, "the rest": 6}, "shares_within_0.3_eV_of_the_conduction_band_bottom_percent": {"Co 3d": 96, "F 2p": 3, "the rest": 1}, "shares_of_the_highest_filled_state_percent": {"Co 3d": 90, "F 2p": 4, "the rest": 6}, "shares_of_the_lowest_empty_state_percent": {"Co 3d": 95, "F 2p": 3, "the rest": 1}, "other_spins_edge_below_the_valence_band_top_eV": 2.23, "other_spins_edge_above_the_conduction_band_bottom_eV": 0.02, "top_and_bottom_have_opposite_spins": false}, "structure": {"cell": {"a": 13.313, "b": 9.456, "c": 9.352, "beta": 134.47}, "sites": [["Ba", "4c", 0.1666, 0, 0.5], ["Ba", "4c", 0.1667, 0.3332, 0.8343], ["Co", "2a", 0, 0.0038, 0], ["Co", "2a", 0, 0.327, 0], ["Co", "4c", 0.0019, 0.6704, 0.1402], ["Co", "4c", 0.1579, 0.6666, 0.6569], ["F", "2b", 0, 0.1677, 0.5], ["F", "2b", 0, 0.5162, 0.5], ["F", "2b", 0, 0.817, 0.5], ["F", "4c", 0.0003, 0.1661, 0.1484], ["F", "4c", 0.0415, 0.453, 0.2088], ["F", "4c", 0.0468, 0.8844, 0.8754], ["F", "4c", 0.1662, 0.6283, 0.8764], ["F", "4c", 0.1691, 0.7097, 0.4565], ["F", "4c", 0.1758, 0.6591, 0.174], ["F", "4c", 0.2115, 0.3342, 0.171], ["F", "4c", 0.2119, 0.9976, 0.254]], "relaxed_in": "r²SCAN+U (U = 2.3 eV on Co)", "starting_structure": "a calculated one from the Alexandria database"}, "ground_state": {"method": "r²SCAN+U", "program": "our DFT code", "energy_above_hull_meV_per_atom": 48, "magnetic_order": "ferrimagnetic"}, "notes_on_the_results": {"notes": ["The highest energy at which Ba 5p holds most of the states is −12.93 eV, and the next band begins 4.25 eV above that.", "The remaining notes are on the crystal's structure and ground state.", "The crystal's relaxation began in space group I23 with 29 atoms in the primitive cell, and didn't keep that symmetry.", "The lowest calculated mixture of competing phases rests on the fitted energy of Co, with which that metal's compounds are usually off by 0.1 eV for each of its atoms, and seldom by over 0.3. Alloys and other metal-rich compounds of Co are left out in r²SCAN+U, and one of them might lower the mixture.", "The electrons with a U may settle in several states, and this is the lowest that a search found in this cell."]}, "run_times": {"this_property": ["Our DFT code, r²SCAN+U single point with density of states, 2 runs (29 atoms, 4×4×4 k-mesh, 9×9×9 k-mesh for the density of states, spin-polarised): 7.5 to 7.9 min each on 16 vCPUs (AMD EPYC).", "Of these, the runs added for the analysis of the shells (methods run: r²SCAN+U) used 2.1 vCPU-hours.", "Of these, the runs added for the analysis of the band edges (methods run: r²SCAN+U) used 2.0 vCPU-hours.", "A calculation may also rest on runs that weren't added for it."]}}